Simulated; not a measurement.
{"material": "Pm-3m VTc(110) on Pm-3m PdCu₃(110)", "family": "joints between two conductors", "design": {"substrate": "PdCu3", "film": "VTc", "fit": 1}, "method": "One abrupt interface between two stoichiometric slabs in vacuum, at 0 K, with the film strained to the substrate. Indices are on the axes of each space group's standard setting. Each crystal was relaxed beforehand in r²SCAN+rVV10 in VASP. The learned potential PET-MAD ranked its faces and endings, and with D3 chose the arrangement, and but for magnetic metals and some other magnets set the film's thinning and inner displacements and each slab's far face, which DFT holds as they are. r²SCAN+rVV10 in our DFT code (PAW, 480 eV, dipole correction) relaxed up to 6 Å on each side of the interface, and the same atoms of each slab alone, for up to three pairs of endings. The values are those of the pair with the highest work of separation less the cost of its two cuts, which is the potential's less what the bare slabs gain in DFT.", "check_against_measurements": {"summary": "The works were compared with published values for 30 pairs. The 6 pairs of solid elements, whose values rest on estimated surface energies, were 0.27 J/m² off (root mean square), but the 24 of a metal on a carbide, nitride or boride, mostly measured as liquid drops and then raised by 28% (the median by which the solid metals' calculated surface energies exceed their liquids' measured surface tensions), were 1.3 J/m² too high on average, and their differences hardly beat predicting none (1.15 against 1.26 J/m²). The work functions of 41 faces, nearly all of elements, were 0.31 eV off, and 0.11 eV too low on average. Works between other compounds, and the distance, are unchecked. About a fifth of the library was added after this comparison: most of its magnets, ordered alloys and semimetals, every crystal of over 24 atoms, and those with Pr, Nd or a noble gas.", "properties": {"work of separation": {"bar": "missed, with an error in a change of 1.18 J/m², against a bar of 0.45 and 1.44 for predicting no change", "least_change_taken_as_resolved": "1.45 J/m²"}, "contact potential": {"bar": "missed, with an error in a change of 0.41 eV, against a bar of 0.30 and 0.82 for predicting no change", "least_change_taken_as_resolved": "0.45 eV"}}}, "warnings": ["Nothing tests how far the two crystals would react in time, or whether this interface could be grown. Other faces, endings or oxygen contents can give very different values."], "substrate": {"formula": "PdCu3", "space_group": "Pm-3m", "lattice_lengths_A": [3.665, 3.665, 3.665], "face": "(110)", "cells_in_the_ending": 1, "outer_planes_before_relaxing": "PdCu, Cu₂ at 1.3 Å, PdCu at 2.6 Å", "on_the_relaxed_bare_face": "each element's outermost atom lies at a depth of 0.0 Å for Pd and 0.1 Å for Cu", "bare_work_function_eV": 4.42}, "film": {"formula": "VTc", "space_group": "Pm-3m", "lattice_lengths_A": [3.003, 3.003, 3.003], "face": "(110)", "cells_in_the_ending": 1, "outer_planes_before_relaxing": "VTc, VTc at 2.1 Å", "on_the_relaxed_bare_face": "each element's outermost atom lies at a depth of 0.0 Å for Tc and 0.0 Å for V", "note": "The lattice lengths are the unstrained crystal's, and the bare levels the strained film's.", "bare_work_function_eV": 4.82}, "fit": "3 cells of VTc(110) on 2 of PdCu₃(110), with [1-11] along [1-10], in 38.0 Å² and 76 atoms; the film is strained by −0.4% and −0.4% in the plane and +0.4% along its normal", "values": {"work_of_separation_J_per_m2": 3.88, "shortest_distance_across_A": 2.43, "contact_potential_eV": 0.4}, "standard_errors": {}, "definitions": {"work_of_separation_J_per_m2": "The energy to part the interface into two relaxed slabs, with the film still strained.", "shortest_distance_across_A": "The shortest distance between an atom of the substrate and one of the film.", "contact_potential_eV": "The film's work function less the substrate's, on the bare faces that join."}, "search": ["the learned potential PET-MAD, with D3's dispersion, relaxed 32 placings of 2 pairs of endings, and has a work of separation of 4.22 J/m² for this one", "PdCu₃ ends, before relaxing and in one cell of its face, in PdCu, Cu₂ at 1.3 Å, PdCu at 2.6 Å", "VTc ends, before relaxing and in one cell of its face, in VTc, VTc at 2.1 Å"], "other_endings": ["in the same DFT with PdCu₃ ending in Cu₂, PdCu at 1.3 Å, Cu₂ at 2.6 Å, which ranks 0.20 J/m² behind: contact potential +0.19 eV and work of separation 3.68 J/m², with a bare work function of 4.63 eV for PdCu₃ and V–Cu nearest across (its joined cell's furthest atom, of Pd, moved 0.84 Å)"], "bonding": "shortest distance across 2.43 Å (V–Pd, the film's atom first); contacts within 1.17 times their covalent radii and 0.7 Å of both atoms' shortest: V–Pd 10.5 per nm² at 2.43–3.10 Å, V–Cu 15.8 per nm² at 2.44–3.00 Å, Tc–Cu 15.8 per nm² at 2.47–3.14 Å, Tc–Pd 10.5 per nm² at 2.53–2.94 Å", "structure": {"cell_A": [[0.0, 5.183, 0.0], [-7.33, 0.0, 0.0], [0.0, 0.0, 38.4]], "symbols": "Cu Cu Pd Cu Cu Cu Pd Cu Cu Cu Pd Cu Cu Cu Pd Cu Cu Cu Pd Cu Cu Cu Pd Cu Cu Cu Pd Cu Cu Cu Pd Cu Cu Cu Pd Cu Cu Cu Pd Cu V Tc V Tc V Tc V Tc V Tc V Tc V Tc V Tc V Tc V Tc V Tc V Tc V Tc V Tc V Tc V Tc V Tc V Tc", "substrate_atoms": 40, "positions_from_the_learned_potential_A": [[-1.83, 3.83, 7.23], [-1.83, 1.35, 7.23], [-3.67, 5.18, 8.33], [-3.67, 2.59, 8.35], [-1.83, 1.29, 9.69], [-1.83, 3.89, 9.69], [-3.66, 2.59, 10.96], [-3.66, 5.18, 10.95], [-1.83, 3.89, 12.23], [-1.83, 1.3, 12.23], [-3.67, 0.0, 13.53], [-3.67, 2.59, 13.53], [-1.83, 1.34, 14.71], [-1.83, 3.84, 14.7], [-3.94, 2.62, 16.25], [-3.89, 0.02, 16.14], [-1.79, 3.89, 16.99], [-1.86, 1.29, 17.01], [-3.28, 4.98, 18.6], [-3.18, 2.4, 18.67], [-5.5, 3.83, 7.23], [-5.5, 1.35, 7.23], [-0.0, 5.18, 8.33], [-0.0, 2.59, 8.35], [-5.5, 1.29, 9.69], [-5.5, 3.89, 9.69], [-7.33, 2.59, 10.96], [-7.33, 5.18, 10.95], [-5.5, 3.89, 12.23], [-5.5, 1.3, 12.23], [0.0, 0.0, 13.53], [0.0, 2.59, 13.53], [-5.49, 1.3, 14.73], [-5.51, 3.89, 14.73], [-7.05, 2.56, 16.25], [-7.07, 5.17, 16.19], [-5.58, 3.82, 18.27], [-5.47, 1.33, 18.26], [-0.43, 0.17, 18.68], [-0.56, 2.75, 18.65], [-5.56, 1.23, 31.17], [-0.68, 0.37, 31.14], [-6.79, 4.69, 29.13], [-6.79, 2.1, 29.11], [-5.57, 1.23, 27.01], [-0.68, 0.37, 27.01], [-6.8, 4.68, 24.92], [-6.8, 2.09, 24.9], [-5.57, 1.24, 22.82], [-0.69, 0.36, 22.77], [-6.72, 4.62, 20.75], [-6.74, 2.06, 20.73], [-0.68, 2.96, 31.17], [-3.12, 2.09, 31.14], [-1.9, 1.23, 29.13], [-1.9, 3.82, 29.11], [-0.68, 2.96, 27.01], [-3.13, 2.1, 27.01], [-1.9, 1.23, 24.91], [-1.9, 3.83, 24.9], [-0.69, 2.95, 22.78], [-3.12, 2.1, 22.78], [-1.9, 1.25, 20.64], [-1.9, 3.8, 20.68], [-3.12, 4.69, 31.17], [-5.56, 3.82, 31.14], [-4.35, 2.96, 29.13], [-4.35, 0.37, 29.11], [-3.13, 4.69, 27.01], [-5.57, 3.82, 27.01], [-4.34, 2.96, 24.91], [-4.34, 0.37, 24.9], [-3.11, 4.7, 22.77], [-5.56, 3.82, 22.81], [-4.38, 3.0, 20.7], [-4.4, 0.44, 20.75]], "relaxed_positions_A": [[-1.83, 3.83, 7.23], [-1.83, 1.35, 7.23], [-3.67, 5.18, 8.33], [-3.67, 2.59, 8.35], [-1.83, 1.29, 9.69], [-1.83, 3.89, 9.69], [-3.66, 2.59, 10.96], [-3.66, 5.18, 10.95], [-1.83, 3.89, 12.23], [-1.83, 1.3, 12.23], [-3.67, 0.0, 13.53], [-3.67, 2.59, 13.53], [-1.83, 1.34, 14.72], [-1.83, 3.84, 14.72], [-3.93, 2.62, 16.25], [-3.86, 0.03, 16.12], [-1.79, 3.89, 17.0], [-1.86, 1.29, 17.02], [-3.3, 4.98, 18.59], [-3.17, 2.41, 18.69], [-5.5, 3.83, 7.23], [-5.5, 1.35, 7.23], [-0.0, 5.18, 8.33], [-0.0, 2.59, 8.35], [-5.5, 1.29, 9.69], [-5.5, 3.89, 9.69], [-7.33, 2.59, 10.96], [-7.33, 5.18, 10.95], [-5.5, 3.89, 12.23], [-5.5, 1.3, 12.23], [0.0, 0.0, 13.53], [0.0, 2.59, 13.53], [-5.5, 1.3, 14.74], [-5.5, 3.89, 14.74], [-7.06, 2.56, 16.26], [-7.1, 5.16, 16.18], [-5.59, 3.82, 18.31], [-5.46, 1.33, 18.27], [-0.43, 0.18, 18.71], [-0.56, 2.76, 18.68], [-5.56, 1.23, 31.23], [-0.67, 0.36, 31.2], [-6.79, 4.68, 29.19], [-6.79, 2.09, 29.17], [-5.57, 1.23, 27.06], [-0.68, 0.36, 27.07], [-6.8, 4.68, 24.96], [-6.79, 2.09, 24.94], [-5.57, 1.22, 22.85], [-0.68, 0.35, 22.81], [-6.74, 4.58, 20.77], [-6.73, 2.04, 20.75], [-0.67, 2.95, 31.23], [-3.12, 2.09, 31.2], [-1.9, 1.23, 29.19], [-1.9, 3.82, 29.17], [-0.68, 2.96, 27.06], [-3.12, 2.09, 27.07], [-1.9, 1.23, 24.94], [-1.9, 3.82, 24.94], [-0.69, 2.94, 22.82], [-3.12, 2.1, 22.82], [-1.92, 1.26, 20.68], [-1.92, 3.81, 20.69], [-3.12, 4.68, 31.23], [-5.56, 3.82, 31.2], [-4.34, 2.96, 29.19], [-4.35, 0.36, 29.17], [-3.12, 4.68, 27.06], [-5.57, 3.82, 27.07], [-4.34, 2.96, 24.95], [-4.34, 0.37, 24.95], [-3.12, 4.69, 22.81], [-5.56, 3.81, 22.84], [-4.39, 3.01, 20.72], [-4.4, 0.42, 20.79]], "largest_force_eV_per_A": 0.021}, "run_times": ["structure search with the learned potential PET-MAD and D3 (76 atoms): 145 s on 16 vCPUs (AMD EPYC).", "r²SCAN+rVV10 relaxation of a slab in our DFT code, 5 runs (36 to 76 atoms): 35 to 401 s each on 16 vCPUs (AMD EPYC).", "r²SCAN+rVV10 single point of a slab in our DFT code, 5 runs (36 to 76 atoms): 27 to 197 s each on 16 vCPUs (AMD EPYC, Intel Xeon)."]}